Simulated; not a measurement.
{"formula": "Cu2C14H4O8·12H2O", "space_group": "P-1", "property": "a calculation that gave no result", "of": {"calculation": "magnetocrystalline anisotropy", "settings": {"functional": "r2SCAN", "self-consistent": false}}, "method": {"name": "magnetocrystalline anisotropy, for the crystal as relaxed in r²SCAN+rVV10", "program": "dft"}, "notes": ["The remaining notes are on the crystal's structure and ground state.", "r²SCAN binds monovalent Cu in oxides too weakly against divalent Cu and the metal, by about 0.1 eV for each Cu atom in our test against measurement. So it makes Cu₂O unstable against CuO and Cu, though the real one is stable.", "Without a U, the gap in r²SCAN+rVV10 of a compound with moments on an open d shell can be several times too narrow.", "r²SCAN+rVV10 can choose the wrong magnetic order, or give one to a crystal that really has none."], "caution": "The crystal's structure or ground state is in some doubt; see the notes after the results.", "structure": {"cell": {"a": 7.166, "b": 8.143, "c": 9.439, "alpha": 83.87, "beta": 79.03, "gamma": 76.42}, "sites": [["Cu", "2i", 0.2109, 0.2045, 0.4143], ["H", "2i", -0.0373, 0.6109, 0.9186], ["H", "2i", 0.0736, 0.7248, 0.7169], ["H", "2i", 0.0886, 0.8919, 0.6164], ["H", "2i", 0.1034, 0.4938, 0.8058], ["H", "2i", 0.2105, 0.4931, 0.2719], ["H", "2i", 0.3107, 0.6398, 0.8959], ["H", "2i", 0.3469, 0.2575, 0.8649], ["H", "2i", 0.3882, 0.6719, 0.0303], ["H", "2i", 0.409, 0.113, 0.1005], ["H", "2i", 0.3806, 0.3609, 0.1839], ["H", "2i", 0.3429, 0.4696, 0.6151], ["H", "2i", 0.464, 0.58, 0.3202], ["H", "2i", 0.4845, 0.6919, 0.5875], ["H", "2i", 0.4694, 0.8485, 0.4678], ["C", "2i", 0.0178, 0.9588, 0.069], ["C", "2i", 0.1092, 0.1446, 0.8572], ["C", "2i", 0.1137, 0.2109, 0.7031], ["C", "2i", 0.1788, 0.983, 0.126], ["C", "2i", 0.2649, 0.8718, 0.2458], ["C", "2i", 0.2527, 0.1764, 0.9222], ["C", "2i", 0.287, 0.0957, 0.0561], ["O", "2i", 0.0534, 0.7817, 0.6213], ["O", "2i", 0.0956, 0.5864, 0.8679], ["O", "2i", 0.1166, 0.363, 0.6696], ["O", "2i", 0.132, 0.1027, 0.6099], ["O", "2i", 0.2501, 0.3751, 0.2486], ["O", "2i", 0.2912, 0.7139, 0.2363], ["O", "2i", 0.3222, 0.9397, 0.3383], ["O", "2i", 0.4156, 0.6789, 0.9251], ["O", "2i", 0.4313, 0.5159, 0.6566], ["O", "2i", 0.4725, 0.2001, 0.4461]], "relaxed_in": "r²SCAN+rVV10", "starting_structure": "a measured one from the Crystallography Open Database"}, "ground_state": {"method": "r²SCAN+rVV10", "program": "dft", "energy_above_hull_meV_per_atom": 99, "magnetic_order": "ferromagnetic", "kind_of_order_is_decided_in_this_method": false}, "notes_on_the_results": {"notes": ["The anisotropy is not settled, since second variation couldn't be solved, and self-consistent runs alone aren't made for an order of so low a symmetry. The finest k-mesh has 24 points, with a smearing of 0.05 eV.", "The remaining notes are on the crystal's structure and ground state.", "The crystal's relaxation moved far from the starting structure.", "Its volume ends 11% smaller than in the measured structure from which it began. The calculation leaves out thermal and zero-point expansion.", "The magnetic order is undecided, since the lowest states are too close to rank with confidence.", "The gap depends on the order: in r²SCAN+rVV10 and on the same k-points, another state, with opposed spins and no net moment, has a gap that is 0.09 eV wider."]}, "run_times": {"this_calculation": ["r²SCAN single point with force-theorem magnetic anisotropy, stopped by an error (64 atoms, 24 k-points, spin-polarised): 86 s on 16 vCPUs (AMD EPYC).", "r²SCAN single point (64 atoms, 24 k-points, spin-polarised): 66 s on 16 vCPUs (AMD EPYC).", "pymatgen, Ewald sums of magnetic dipoles: 1 s on 4 vCPUs (AMD EPYC).", "Together these used 41 vCPU-minutes."]}}